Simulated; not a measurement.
{"formula": "BaPdBi2", "space_group": "Cmmm", "property": "relaxed structure and formation energy", "method": {"name": "r²SCAN+rVV10", "program": "dft"}, "notes": ["A learned potential took the relaxation's first steps, and DFT finished it. No distortion of lower symmetry was looked for, except any that an order of spins or orbitals brings, so the crystal may be unstable against one.", "The values with spin–orbit coupling rest on a further run, with no atom moved. All the others leave it out. In our tests on four compounds of Pb, formation energies lay 0.12 eV per atom below measured enthalpies on average without the coupling, and 0.03 below with it.", "The hull is built from a list of measured and predicted phases of these elements, in the same method. Most of those were relaxed by a learned potential and then loosely by DFT, which in a few left the potential's cell as it was.", "In our tests the cohesive energies of 22 transition metals missed by 0.4 eV per atom on average, and a compound carries its elements' errors in proportion.", "Without spin–orbit coupling, which lowers free atoms of Tl, Pb, Bi and Po, the cohesive energy is too high.", "The states at the Fermi level are averaged over about 0.1 eV.", "The formation energy is relative to bcc Ba, fcc Pd (ferromagnetic in r²SCAN+rVV10, unlike the real metal; the moments lower that metal by about 10 meV per Pd atom) and rhombohedral Bi."], "values": {"formation_energy_eV_per_atom": -0.713, "energy_above_hull_meV_per_atom": 49, "cohesive_energy_eV_per_atom": 3.65, "band_gap_eV": 0.0, "states_at_fermi_level_per_eV_per_atom": 0.17, "unenhanced_sommerfeld_coefficient_mJ_per_K2_per_mol_of_atoms": 0.39, "density_g_per_cm3": 8.98, "volume_Å3_per_atom": 30.58, "magnetic_order": "none", "formation_energy_with_spin_orbit_eV_per_atom": -0.69, "band_gap_with_spin_orbit_eV": 0.0, "states_at_fermi_level_with_spin_orbit_per_eV_per_atom": 0.16, "dimensions_of_bonding": 3, "is_polar": false, "nearest_neighbours_Å": {"Pd–Bi": 2.79, "Ba–Pd": 3.12}, "neighbours": {"Ba": "2 Pd at 3.12 Å (180° apart) and 4 Bi at 3.52 Å [8 more Bi at 4.18 Å]", "Pd": "4 Bi at 2.79 Å and 2 Ba at 3.12 Å", "Bi": "2 Pd at 2.79 Å (107° apart), 3 Bi at 3.30 Å and 2 Ba at 3.52 Å [4 more Ba at 4.18 Å]"}, "lowest_mixture_of_other_formulas": [{"formula": "BaPd2Bi2", "space_group": "P2_1/m", "share_of_atoms": 0.625, "formation_energy_eV_per_atom": -0.706, "structure_is_from": "the Materials Project"}, {"formula": "BaBi2", "space_group": "P2_1/m", "share_of_atoms": 0.375, "formation_energy_eV_per_atom": -0.817, "structure_is_by_analogy": true}], "energy_above_that_mixture_meV_per_atom": 34}, "structure": {"cell": {"a": 6.239, "b": 8.741, "c": 4.485}, "sites": [["Ba", "2a", 0, 0, 0], ["Pd", "2b", 0.5, 0, 0], ["Bi", "4j", 0, 0.311, 0.5]], "relaxed_in": "r²SCAN+rVV10", "before_relaxation": {"source": "a calculated one from the Alexandria database", "space_group": "Cmmm", "cell": {"a": 6.353, "b": 8.868, "c": 4.557}, "sites": [["Ba", "2a", 0, 0, 0], ["Pd", "2b", 0.5, 0, 0], ["Bi", "4j", 0, 0.3126, 0.5]]}}, "notes_on_the_results": {"notes": ["The crystal lies 49 meV per atom above another structure of this formula, one built by analogy with a form of BaPdSb₂, in space group Cmcm. That structure has a formation energy of −0.762 eV per atom and 30.4 Å³ per atom, and is listed with 8 atoms in its primitive cell. On its own mesh of k-points, that structure's gap is zero in r²SCAN+rVV10.", "No moments survive from a start with parallel spins.", "Its electrons could fill whole bands, but these overlap the next by at least 0.78 eV."], "on_the_method": {"known_error": "On compounds with a large volume per atom in our tests, it missed measured formation enthalpies by 0.06 eV per atom and volumes by 1.7% on average. Its competing phases and elements may have used any of our builds. Put on one zero, their energies agreed within 0.13 meV per atom in nine of ten, but about one magnetic run in fifty ended in another state."}}, "run_times": {"relaxation_and_ground_state": ["The learned potential PET-MAD, first guess at the structure, which DFT may not use (4 atoms): 10 s on 4 vCPUs (Intel Xeon).", "r²SCAN+rVV10 single point, 3 runs (4 atoms): from 11 s (240 k-points, light settings) to 16 s (240 k-points, spin-polarised, light settings) on 4 vCPUs (Intel Xeon), summing to 40 s.", "r²SCAN+rVV10 relaxation (4 atoms, 288 k-points, 6 steps): 16 s on 4 vCPUs (AMD EPYC).", "r²SCAN+rVV10 relaxation (4 atoms, 1,728 k-points, 6 steps): 24 s on 16 vCPUs (AMD EPYC).", "r²SCAN+rVV10 single point with band energies (4 atoms, 420 k-points, bands at 283 k-points): 7 s on 16 vCPUs (AMD EPYC).", "r²SCAN+rVV10 single point with density of states (4 atoms, 1,573 k-points): 12 s on 16 vCPUs (AMD EPYC).", "r²SCAN+rVV10+SOC single point with density of states (4 atoms, 1,573 k-points): 16 s on 16 vCPUs (AMD EPYC).", "Together these used 20 vCPU-minutes."]}}